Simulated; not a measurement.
{"formula": "Ti5Pt6Cu", "space_group": "Immm", "property": "altermagnetism and spin splitting", "method": {"name": "r²SCAN", "program": "dft", "known_error": "Its classing of a given order agreed with a second analysis for all 137 antiferromagnets in our tests, so it is as sure as the calculated order and structure."}, "notes": ["The values leave out spin–orbit coupling.", "The remaining notes are on the crystal's structure and ground state.", "r²SCAN can give a metal moments that are too large, or that the real one lacks, and can choose the wrong order."], "structure": {"cell": {"a": 3.965, "b": 7.603, "c": 11.951}, "sites": [["Ti", "2a", 0, 0, 0], ["Ti", "4i", 0, 0, 0.3355], ["Ti", "4j", 0.5, 0, 0.1634], ["Pt", "4h", 0, 0.2444, 0.5], ["Pt", "8l", 0, 0.2518, 0.1673], ["Cu", "2d", 0.5, 0, 0.5]], "relaxed_in": "r²SCAN", "starting_structure": "a calculated one from the Alexandria database"}, "values": {"is_altermagnet": false, "largest_spin_moment_within_a_sphere_μB": 0.7}, "ground_state": {"method": "r²SCAN", "program": "dft", "energy_above_hull_meV_per_atom": 41, "magnetic_order": "antiferromagnetic"}, "notes_on_the_results": {"notes": ["In the calculated order, spins are parallel out to 3.97 Å, and opposed in all of the Ti3–Ti3 pairs at 4.76 Å and in all of the Ti1–Ti3 pairs at 5.53 Å. That leaves out the Ti atoms with smaller moments. An element's sites are numbered as they come in the structure. The real crystal's pattern can be another.", "It isn't an altermagnet, since a translation takes one spin's atoms to the other's, which makes the two spins' bands the same at every k-point. None of the orders that were searched is one."]}}